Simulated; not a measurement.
{"formula": "ZnSeO4·H2O", "space_group": "C2/c", "property": "surface energy and band edges", "of": {"face": "(0 1 1)", "termination": "O (out of 3 O), with 2 O (out of 3 O) at 1.29 Å and SeH at 1.47 Å beneath it as cut"}, "method": {"name": "r²SCAN on a slab, with HSE06 for the band edges that are marked so", "program": "dft", "known_error": "In our tests on ten faces, ionisation energies were on average 0.4 eV off in HSE06 and 0.8 in r²SCAN, and up to 1.1 and 1.7 too low (MgO), and seven faces' affinities 0.3 and 0.4 eV off on average, and up to 0.9 and 1.2; the surface energy is untested."}, "notes": ["The band edges are the crystal's own, and leave out the face's states in the gap.", "The cut isn't flat, but goes round some atoms.", "The cut breaks 8.1 Zn–O (2.04 to 2.20 Å) bonds per nm², for the two new faces together.", "The slab is bare and stoichiometric. A learned potential (PET-OMat) chose its cut and starting positions, from which r²SCAN relaxed it, with its middle held. A reconstruction may have been missed.", "The remaining notes are on the crystal's structure and ground state.", "The gap in r²SCAN is typically 20 to 30% too narrow, by our tests."], "caution": "Some of these results are doubtful; see the notes after them.", "values": {"surface_energy_J_per_m2": 0.38, "ionisation_energy_eV": 8.34, "electron_affinity_eV": 4.66, "ionisation_energy_hse06_eV": 9.36, "electron_affinity_hse06_eV": 4.25, "gap_at_face_eV": 3.42, "filled_surface_states_above_valence_top_eV": 0.25, "tensile_surface_stress_averaged_over_directions_N_per_m": 0.9, "outer_atoms_move_out_from_slab_middle_A": {"O": -0.13}}, "structure": {"cell": {"a": 6.997, "b": 8.063, "c": 7.62, "beta": 116.27}, "sites": [["Zn", "4c", 0.25, 0.25, 0], ["H", "8f", 0.081, 0.0485, 0.7025], ["Se", "4e", 0, 0.4149, 0.25], ["O", "4e", 0, 0.8788, 0.25], ["O", "8f", 0.0124, 0.3002, 0.078], ["O", "8f", 0.2158, 0.467, 0.8456]], "relaxed_in": "r²SCAN", "starting_structure": "a calculated one from the Materials Project", "slab": {"atoms": 108, "thickness_A": 15.6, "surface_cell": {"a": 7.0, "b": 11.09, "gamma": 107.7}}}, "ground_state": {"method": "r²SCAN", "program": "dft", "energy_above_hull_meV_per_atom": 0, "magnetic_order": "none"}, "notes_on_the_results": {"notes": ["Relaxing moves H atoms by up to 1.6 Å, so the values are of a face that has rearranged, and may no longer end as it was cut.", "The surface stress isn't converged with thickness: a thinner slab gives 0.7 N/m."]}, "run_times": {"this_property": ["The learned potential PET-OMat, first guess at the structure, which DFT may not use (18 atoms): 11 s on 4 vCPUs (AMD EPYC).", "The learned potential PET-OMat, screening and relaxations of candidate slabs, 3 runs (at most 128 atoms): from 3.8 min (1 face) to 17 min (12 faces) on 16 vCPUs (AMD EPYC), summing to 25 min.", "r²SCAN relaxation in a fixed cell, 10 runs (cell with vacuum): from 17 s (54 atoms, 9 k-points, 5 steps) to 1.8 min (108 atoms, 6 k-points, 14 steps) on 16 vCPUs (AMD EPYC), summing to 7.0 min.", "r²SCAN single point, 13 runs (cell with vacuum): from 11 s (54 atoms, 6 k-points) to 33 s (90 atoms, 8 k-points) on 16 vCPUs, summing to 4.0 min.", "r²SCAN single point, 5 runs: from 10 s (18 atoms, 54 k-points) to 24 s (54 atoms, 4 k-points, cell with vacuum) on 4 vCPUs (AMD EPYC), summing to 82 s.", "r²SCAN single point with band energies, 5 runs (cell with vacuum): from 43 s (90 atoms, 9 k-points, bands at 20 k-points) to 61 s (108 atoms, 6 k-points, bands at 17 k-points) on 16 vCPUs (AMD EPYC), summing to 4.6 min.", "r²SCAN single point with band energies, 2 runs (18 atoms, bands at 1 k-point): 6 s (30 k-points) and 8 s (45 k-points) on 4 vCPUs.", "HSE06 single point, 6 runs: from 12 s (18 atoms, 30 k-points) to 90 s (72 atoms, 4 k-points, cell with vacuum) on 16 vCPUs (AMD EPYC), summing to 5.8 min.", "Together these used 12 vCPU-hours.", "These runs were for 5 cuts of its faces together."]}}